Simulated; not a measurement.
{"material": "amorphous SiO₂/largely crystalline HfO₂ with an oxide layer of 75% Gd and 25% Li", "family": "dipole layers between amorphous silica and largely crystalline hafnia", "design": {"dopant": "Gd", "codopant": "Li", "share": 25}, "added_cations_1e14_per_cm2": {"Gd": 5.44, "Li": 1.81}, "method": "Learned potentials made this structure. NEP89 quenched the two films, and PET-MAD relaxed them, and then, with every mass set to 25 u, melted the middle of the stack at 5000 K, held it at 3200 K for 4.5 ps, cooled it to 1400 K in 9 ps and then to 100 K, and relaxed it. r²SCAN in VASP at 420 eV (PAW, Γ point, dipole correction) then relaxed it for up to 12 steps, towards 0.12 eV/Å. Atoms tagged 0 stayed where the potentials put them, and those tagged 2 moved as one body. A threshold shift is the vacuum step of a blank, which is the same stack with a layer of HfO₂, less this stack's. The learned potential is poor for open 4f shells, so it melted Y in place of Gd, and only the DFT relaxation tells the two apart. There Gd is trivalent, with its 4f electrons held in the core, so their levels are left out of the gap. Our DFT code has no PAW file of Eu, Gd or Yb with 4f in the core, so VASP calculated these cells. The undoped ones are our DFT code's.", "check_against_measurements": "This method missed its check: for six elements, differences between mean shifts were 0.32 V off, where 0.25 was allowed and predicting no change gives 0.44. That supports a large change's direction, and not its size. The other quantities are unchecked. Measured with Gd alone, in other stacks: about −0.35 V from a cap of unknown dose, though +0.11 V without the gate's silicon overlayer (Caraveo-Frescas et al., Applied Physics Letters, 2012). No measured shift was compared for Li.", "limits": "There is no silicon channel, gate metal or fixed charge, and the layer was put at the interface by hand. The potentials have no explicit long-range electrostatics. PET-MAD's energies favour large dipoles more than r²SCAN's do, so it probably exaggerates differences between layers. The slab's free faces can set its gap. The melt's height is fixed by an assumed volume for each oxide, which the added thickness mostly repeats.", "note": "This is one small glass. Its step scatters from glass to glass by 0.6 to 1.2 V, depending on the layer, so only the mean of many is a prediction. A state's shares are of its weight inside VASP's PAW spheres, and another division would give other shares.", "zero_of_the_shifts": "The blank only adds HfO₂ to HfO₂, which should shift nothing, yet its vacuum step lies 0.26 ± 0.05 V from that of the stack with no layer, for an unknown cause. So the zero of these shifts is unsure by about that much, and those from the blank were mostly more negative than the measured ones.", "threshold_shift_of_all_cells_V": {"mean": -0.629, "standard_error": 0.085, "cells": 126, "mean_from_the_stack_with_no_layer": -0.366}, "r2SCAN": {"vacuum_step_hafnia_less_silica_eV": -1.433, "slab_gap_eV": 4.074, "highest_filled_state_shares": {"O": 0.88, "Si": 0.0, "Hf": 0.01, "Gd": 0.11, "Li": 0.0}, "lowest_empty_state_shares": {"O": 0.14, "Si": 0.0, "Hf": 0.85, "Gd": 0.0, "Li": 0.0}, "threshold_shift_V": -0.207, "largest_force_left_eV_per_angstrom": 0.821, "dopants": {"Gd": {"effective_coordination_number": 5.31, "oxygen_bond_angstrom": 2.252, "share_of_its_oxygens_on_Si": 0.27, "share_of_its_oxygens_on_Hf": 0.68}, "Li": {"effective_coordination_number": 3.91, "oxygen_bond_angstrom": 2.029, "share_of_its_oxygens_on_Si": 0.88, "share_of_its_oxygens_on_Hf": 0.5}}, "Si_O_Si_bridges": 42, "oxygens_on_one_Si": 12, "O_O_bonds": 0}, "HSE06_on_that_structure": {"slab_gap_eV": 5.175}, "structure_from_the_learned_potentials": {"cell_angstrom": [10.5, 10.5, 29.0], "elements": "O O Si O Si O Si O O O O Si O Si O O Si O O O O O O Si O O O O Si O O O Si Si Si O O Si O O Si O Si O O Si Si O O Si O Si Si O Si Si O O O O O O O O O O O Si O O Si Si O O Hf Hf O O O Hf Hf O O O O Hf Hf O Hf O Hf Hf O O O O O O O Hf Hf O O O O O O O O O Hf Hf O O O Hf Hf O O Hf O Hf O O O O Hf O Hf Hf O Hf Hf O O O O O Hf O Hf O O O O O O O O Gd O O Li Gd Gd Gd O O O Gd Li Gd", "tags": "000011001110110101010000001100001000010110110011101011110100011001001010111221221112122122212111212211112111122112121222212221112221122212121221111111111111111111", "positions_angstrom": [[2.664, 7.051, 7.654], [5.564, 3.476, 8.126], [6.219, 0.589, 7.156], [2.446, 10.055, 9.066], [4.156, 3.86, 12.063], [6.302, 9.377, 9.892], [6.163, 3.412, 6.625], [1.375, 8.033, 5.621], [4.352, 2.287, 12.545], [6.88, 6.806, 10.278], [10.263, 0.914, 12.453], [8.824, 4.387, 7.443], [5.823, 8.098, 12.164], [5.82, 1.636, 12.091], [7.292, 1.156, 8.268], [0.758, 5.316, 10.722], [5.41, 6.345, 6.132], [4.313, 7.31, 9.902], [6.736, 7.254, 5.822], [0.046, 9.956, 10.278], [0.376, 8.959, 7.873], [8.032, 5.595, 8.123], [9.531, 3.603, 8.683], [0.558, 3.048, 8.705], [3.46, 4.846, 8.704], [6.916, 9.828, 6.421], [5.114, 4.754, 12.998], [5.813, 1.289, 10.515], [0.179, 8.973, 6.274], [4.008, 6.889, 5.438], [3.392, 2.081, 8.726], [5.607, 4.732, 5.808], [1.111, 3.976, 11.533], [7.649, 8.38, 6.613], [3.836, 6.4, 8.581], [9.908, 4.815, 6.302], [5.872, 1.86, 6.158], [9.522, 10.314, 11.463], [5.21, 6.528, 7.73], [1.352, 7.791, 10.104], [10.014, 3.832, 14.349], [7.77, 8.082, 8.223], [5.706, 7.956, 10.575], [9.388, 6.967, 10.027], [9.162, 8.438, 5.975], [3.307, 0.58, 8.103], [8.043, 6.821, 9.161], [8.893, 9.178, 12.416], [0.124, 3.62, 12.799], [0.934, 4.253, 6.197], [2.579, 4.155, 12.177], [4.21, 3.451, 8.989], [6.95, 0.393, 9.78], [9.54, 5.331, 14.462], [1.085, 9.192, 9.313], [0.796, 0.297, 13.672], [0.987, 2.714, 5.575], [4.629, 3.734, 10.53], [1.383, 4.032, 7.726], [1.86, 5.415, 5.564], [4.829, 0.07, 7.852], [1.021, 2.904, 10.277], [6.967, 2.727, 12.405], [2.594, 0.757, 6.648], [7.766, 3.491, 6.644], [8.291, 0.581, 10.692], [0.278, 0.039, 5.768], [2.464, 6.873, 6.034], [7.024, 5.086, 15.707], [0.528, 1.597, 7.957], [0.278, 6.842, 10.88], [1.073, 1.298, 6.427], [0.099, 7.373, 15.856], [0.276, 3.302, 15.697], [0.747, 7.308, 17.873], [2.353, 8.722, 23.142], [0.883, 8.725, 21.748], [7.402, 10.219, 15.739], [8.854, 8.734, 21.541], [2.355, 1.72, 23.141], [6.091, 6.771, 18.421], [4.725, 6.918, 19.987], [2.052, 8.956, 17.736], [1.208, 10.474, 23.562], [9.829, 3.552, 19.603], [2.354, 5.218, 23.139], [10.271, 3.472, 22.026], [1.825, 1.96, 18.337], [7.608, 5.224, 23.126], [3.652, 6.971, 23.512], [5.017, 6.973, 22.036], [3.586, 1.578, 19.376], [3.651, 10.472, 23.517], [2.299, 10.421, 19.78], [10.116, 6.991, 19.755], [8.622, 2.923, 14.313], [8.854, 1.723, 21.544], [10.004, 10.454, 19.945], [0.886, 5.221, 21.743], [5.015, 10.473, 22.038], [3.417, 5.298, 19.38], [4.646, 5.44, 17.812], [10.052, 8.903, 17.986], [8.194, 7.671, 14.467], [3.6, 8.727, 21.556], [5.535, 2.802, 15.171], [4.494, 1.63, 17.572], [7.744, 7.485, 17.453], [4.789, 10.486, 19.85], [6.13, 8.724, 21.742], [5.018, 3.472, 22.036], [8.618, 6.377, 15.953], [9.981, 1.458, 17.686], [6.132, 1.721, 21.749], [7.481, 7.027, 19.924], [10.273, 6.973, 22.024], [3.499, 8.727, 19.35], [8.905, 6.976, 23.494], [6.462, 10.471, 23.56], [7.607, 8.724, 23.128], [8.858, 5.225, 21.541], [6.618, 3.941, 14.084], [1.207, 3.473, 23.562], [8.903, 10.476, 23.504], [3.604, 1.72, 21.555], [4.776, 9.856, 15.432], [0.487, 3.425, 17.75], [7.448, 10.139, 19.036], [7.609, 1.722, 23.132], [10.269, 10.476, 22.029], [3.652, 3.468, 23.512], [0.854, 0.028, 18.416], [8.629, 8.658, 19.419], [6.132, 5.224, 21.742], [6.462, 3.476, 23.557], [1.21, 6.97, 23.557], [2.281, 7.032, 19.292], [8.902, 3.474, 23.497], [10.178, 8.26, 13.999], [3.604, 5.219, 21.555], [8.792, 5.384, 19.416], [0.886, 1.724, 21.747], [6.464, 6.975, 23.555], [5.005, 8.455, 18.008], [9.826, 5.431, 17.592], [7.315, 1.992, 17.512], [4.419, 3.447, 19.792], [10.222, 10.345, 14.855], [1.898, 4.684, 18.242], [4.07, 1.142, 14.621], [7.107, 4.805, 18.611], [1.216, 9.318, 13.178], [8.861, 2.349, 12.388], [6.377, 9.108, 14.148], [8.778, 1.244, 15.837], [5.931, 10.397, 17.353], [5.812, 0.424, 13.129], [1.972, 1.252, 14.124], [10.486, 7.049, 12.433], [5.782, 3.512, 17.328], [7.904, 7.548, 12.049], [8.454, 1.566, 19.316]]}, "structure_after_r2SCAN": {"cell_angstrom": [10.5, 10.5, 29.0], "elements": "O O Si O Si O Si O O O O Si O Si O O Si O O O O O O Si O O O O Si O O O Si Si Si O O Si O O Si O Si O O Si Si O O Si O Si Si O Si Si O O O O O O O O O O O Si O O Si Si O O Hf Hf O O O Hf Hf O O O O Hf Hf O Hf O Hf Hf O O O O O O O Hf Hf O O O O O O O O O Hf Hf O O O Hf Hf O O Hf O Hf O O O O Hf O Hf Hf O Hf Hf O O O O O Hf O Hf O O O O O O O O Gd O O Li Gd Gd Gd O O O Gd Li Gd", "tags": "000011001110110101010000001100001000010110110011101011110100011001001010111221221112122122212111212211112111122112121222212221112221122212121221111111111111111111", "positions_angstrom": [[2.664, 7.051, 7.654], [5.564, 3.476, 8.126], [6.219, 0.589, 7.156], [2.446, 10.055, 9.066], [4.045, 3.878, 12.036], [6.298, 9.373, 9.838], [6.163, 3.412, 6.625], [1.375, 8.033, 5.621], [4.174, 2.272, 12.461], [6.831, 6.806, 10.24], [10.08, 0.953, 12.41], [8.824, 4.387, 7.443], [5.667, 8.081, 12.057], [5.675, 1.672, 12.014], [7.292, 1.156, 8.268], [0.827, 5.38, 10.564], [5.41, 6.345, 6.132], [4.255, 7.341, 9.86], [6.736, 7.254, 5.822], [-0.003, 10.171, 10.133], [0.376, 8.959, 7.873], [8.032, 5.595, 8.123], [9.531, 3.603, 8.683], [0.558, 3.048, 8.705], [3.46, 4.846, 8.704], [6.916, 9.828, 6.421], [4.964, 4.792, 12.984], [5.64, 1.233, 10.447], [0.179, 8.973, 6.274], [4.008, 6.889, 5.438], [3.392, 2.081, 8.726], [5.607, 4.732, 5.808], [1.053, 4.05, 11.439], [7.649, 8.38, 6.613], [3.836, 6.4, 8.581], [9.908, 4.815, 6.302], [5.872, 1.86, 6.158], [9.462, 10.364, 11.338], [5.21, 6.528, 7.73], [1.273, 7.928, 10.183], [9.613, 3.841, 14.011], [7.77, 8.082, 8.223], [5.659, 7.967, 10.475], [9.361, 6.954, 10.043], [9.162, 8.438, 5.975], [3.307, 0.58, 8.103], [8.032, 6.819, 9.163], [8.93, 9.077, 12.128], [-0.079, 3.786, 12.579], [0.934, 4.253, 6.197], [2.474, 4.192, 12.178], [4.21, 3.451, 8.989], [6.866, 0.416, 9.763], [8.569, 5.114, 13.976], [1.048, 9.273, 9.306], [0.525, 0.371, 13.686], [0.987, 2.714, 5.575], [4.577, 3.76, 10.53], [1.383, 4.032, 7.726], [1.86, 5.415, 5.564], [4.829, 0.07, 7.852], [1.029, 2.913, 10.257], [6.724, 2.902, 12.129], [2.594, 0.757, 6.648], [7.766, 3.491, 6.644], [8.177, 0.683, 10.71], [0.278, 0.039, 5.768], [2.464, 6.873, 6.034], [6.49, 5.279, 15.572], [0.528, 1.597, 7.957], [0.261, 6.859, 10.867], [1.073, 1.298, 6.427], [-0.268, 7.149, 15.535], [-0.048, 3.695, 15.389], [0.356, 7.201, 17.573], [1.854, 8.734, 22.7], [0.383, 8.737, 21.307], [6.914, 9.958, 15.652], [8.354, 8.745, 21.1], [1.856, 1.732, 22.7], [5.61, 6.741, 18.006], [4.258, 6.885, 19.563], [1.596, 8.87, 17.334], [0.708, 10.485, 23.121], [9.375, 3.596, 19.251], [1.855, 5.23, 22.698], [9.771, 3.483, 21.585], [1.303, 2.094, 18.017], [7.108, 5.236, 22.684], [3.153, 6.983, 23.07], [4.518, 6.985, 21.595], [3.053, 1.627, 18.93], [3.152, 10.483, 23.075], [1.824, 10.446, 19.242], [9.639, 6.974, 19.355], [8.45, 2.688, 13.965], [8.354, 1.735, 21.102], [9.581, 10.452, 19.48], [0.386, 5.233, 21.302], [4.516, 10.484, 21.597], [2.923, 5.337, 18.978], [4.104, 5.472, 17.407], [9.638, 8.841, 17.564], [7.953, 7.746, 14.136], [3.1, 8.738, 21.114], [5.7, 2.679, 14.865], [3.88, 1.72, 17.051], [7.332, 7.461, 17.132], [4.294, 10.537, 19.376], [5.63, 8.736, 21.301], [4.519, 3.484, 21.594], [8.191, 6.426, 15.63], [9.515, 1.542, 17.239], [5.632, 1.733, 21.308], [6.994, 7.044, 19.523], [9.773, 6.985, 21.583], [3.008, 8.737, 18.92], [8.405, 6.988, 23.053], [5.962, 10.482, 23.119], [7.107, 8.736, 22.686], [8.358, 5.236, 21.1], [6.603, 4.087, 13.854], [0.708, 3.485, 23.121], [8.403, 10.487, 23.063], [3.104, 1.731, 21.114], [4.209, 9.909, 15.202], [-0.004, 3.53, 17.395], [7.017, 10.109, 18.668], [7.11, 1.733, 22.69], [9.77, 10.487, 21.587], [3.152, 3.48, 23.07], [0.352, 0.012, 17.909], [8.167, 8.633, 18.973], [5.632, 5.236, 21.3], [5.963, 3.488, 23.116], [0.71, 6.982, 23.116], [1.816, 7.083, 19.038], [8.403, 3.486, 23.056], [9.997, 8.288, 13.816], [3.104, 5.23, 21.114], [8.262, 5.397, 19.044], [0.386, 1.736, 21.305], [5.964, 6.986, 23.114], [4.523, 8.397, 17.62], [9.232, 5.378, 17.229], [6.764, 1.914, 17.219], [3.888, 3.473, 19.346], [9.919, 10.316, 14.798], [1.296, 4.958, 17.832], [3.726, 1.32, 14.581], [6.55, 4.76, 18.388], [1.067, 9.427, 13.192], [8.548, 2.278, 11.998], [5.796, 8.988, 14.062], [8.137, 1.101, 15.519], [5.37, 10.426, 17.152], [5.857, 0.483, 13.067], [1.582, 1.433, 14.191], [10.547, 6.942, 12.454], [5.34, 3.573, 16.927], [7.668, 7.585, 12.156], [7.996, 1.567, 18.937]]}, "run_times": ["melt and quench of 2 cells with the learned potential PET-MAD, 64 runs (162 atoms): 2,185 to 7,418 s each on 4 vCPUs (AMD EPYC, Intel Xeon).", "r²SCAN relaxation in VASP, 126 runs (162 atoms): 1,263 to 5,955 s each on 16 vCPUs (AMD EPYC, Intel Xeon).", "HSE06 single point in VASP, 4 runs (162 atoms): 1,555 to 2,656 s each on 16 vCPUs (AMD EPYC)."]}